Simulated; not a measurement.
{"formula": "Bi12GeO20", "space_group": "I23", "property": "point defect", "of": {"defect": "O vacancy", "site": ["O", "8c", 0.1004, 0.1004, 0.1004]}, "method": {"name": "r²SCAN supercell at one k-point, searched from several starting structures in PBEsol, corrected for its size, and set against HSE06's band edges", "program": "VASP 6.6.1, with our DFT code for the band edges and the permittivity, and pydefect 0.10.1 for the correction", "known_error": "Seven anion vacancies' levels were 0.6 eV from measured ones on average; formation energies were 0.5 eV off for Schottky and Frenkel pairs, nearly all in halides, and a like calculation of neutral oxygen vacancies was 0.8 eV off."}, "notes": ["In such a compound of Bi, HSE06's gap may be too wide as well as too narrow, and the levels' depths err with it. The edges' error also passes into the formation energies of charged states, and of those with a shallow or localised carrier.", "The remaining notes are on the crystal's structure and ground state.", "With spin–orbit coupling a gap in r²SCAN is usually too narrow, so it needn't be nearer the real one than the gap without."], "caution": "Some of these results are doubtful; see the notes after them.", "values": {"host_band_gap_eV": 3.62, "stable_charges": [2, 0], "further_charges_may_be_stable": true, "transition_levels": [{"charges": "+2/0", "above_valence_band_eV": 2.35, "below_conduction_band_eV": 1.27}], "formation_energy_with_fermi_level_at_valence_band_top_eV": {"+2": -3.29, "+1": -0.33, "0": 1.4}, "formation_energy_with_fermi_level_in_mid_gap_eV": 0.33, "growth_for_these_energies": {"favours_the_defect": "most", "chemical_potentials_from_elements_at_0_K_eV": {"O": -2.18}, "in_equilibrium_with": ["elemental Bi", "solid Bi₄Ge₃O₁₂ from the Materials Project"]}, "opposite_growth": {"chemical_potentials_from_elements_at_0_K_eV": {"O": -1.1}, "in_equilibrium_with": ["O₂ gas at 1000 K and 1 bar"], "adds_to_formation_energy_eV": 1.08}}, "structure": {"cell": {"a": 10.191}, "sites": [["Bi", "24f", 0.0165, 0.1762, 0.6813], ["Ge", "2a", 0, 0, 0], ["O", "8c", 0.1004, 0.1004, 0.1004], ["O", "8c", 0.3049, 0.3049, 0.3049], ["O", "24f", 0.0127, 0.3663, 0.2514]], "relaxed_in": "r²SCAN", "starting_structure": "a measured one from the Crystallography Open Database"}, "ground_state": {"method": "r²SCAN", "program": "our DFT code", "energy_above_hull_meV_per_atom": 0, "magnetic_order": "none"}, "notes_on_the_results": {"notes": ["Charges from +2 to 0 were calculated, in a supercell of 66 atoms whose images lie 10.2 Å apart. There, at one mean-value k-point, away from Γ, VASP relaxed seven defect structures with PBEsol, and then, with r²SCAN, the best at each charge that the defect held. A relaxation stops, often at its first step in the second functional, once it is predicted to gain under 4 meV more in the first or 8 meV in the second, and that gain is counted. One that runs out of steps may have up to 50 meV left. The size correction (after Kumagai and Oba) uses a static permittivity of 37. Of three sites it is on the one that is lowest at a charge of +2, by 0.04 and 0.25 eV in PBEsol. Its other charges were started only there, and on another site its levels may differ.", "Aligned by the mean electrostatic potential, HSE06's valence-band top lies 0.51 eV below r²SCAN's, and its conduction-band bottom 0.20 eV above r²SCAN's, whose gap is 2.91 eV with the supercell's settings. These values leave out spin–orbit coupling, which narrows the ground state's gap by 0.32 eV. Unless it is said below, a deep level stays put while those edges move, so its depth changes by that edge's shift.", "The level (+2/0) takes more than one electron at once (negative U), and there the charge +1 lies 0.61 eV higher.", "At a charge of +2, its nearest Ge (at first 1.77 Å away) moves about 0.75 Å outwards. At a charge of 0, its nearest Ge (at first 1.77 Å away) moves about 0.25 Å inwards.", "No run was made at a negative charge, since the search stops where PBEsol shows no level of the defect's own for more electrons, so such a state isn't ruled out.", "O₂ is taken as no richer than at 1000 K and 1 bar, and all else is at 0 K. With the Fermi level less than 1.65 eV above the valence-band top its energy is below zero, so it would form until it had pushed the Fermi level back.", "The remaining notes are on the crystal's structure and ground state.", "The ground state's band edges weren't searched for again with spin–orbit coupling, so its gap with that may be too wide.", "Without spin–orbit coupling, a wide gap in r²SCAN of an oxide of Bi is typically within about 10% of the measured edge of absorption."]}, "run_times": {"this_property": ["Our DFT code, r²SCAN single point (33 atoms, 5×5×5 k-mesh): 55 s on 4 vCPUs (Intel Xeon 6975P-C).", "Our DFT code, HSE06 single point with band energies (33 atoms, 3×3×3 k-mesh, bands at 2 k-points): 2.7 min on 16 vCPUs (Intel Xeon).", "Our DFT code, r²SCAN single point with band energies (33 atoms, 32 k-points, bands at 4 k-points): 27 s on 4 vCPUs (AMD EPYC).", "Our DFT code, r²SCAN DFPT Γ-point phonons, permittivity and Born charges with their ground state (33 atoms, 3×3×3 k-mesh, further k-points of its own for the field's response): 2.0 min on 16 vCPUs (AMD EPYC).", "pydefect, finite-size charge corrections, 14 runs: 2 to 5 s each on 4 vCPUs (AMD EPYC), summing to 40 s.", "Its runs, timed or not, include those on the perfect crystal, and any on an element, but not those behind its hull of competing phases."]}}